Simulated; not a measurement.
{"formula": "Li5SbO5", "space_group": "C2/m", "property": "relaxed structure and formation energy", "method": {"name": "r²SCAN", "program": "dft", "known_error": "On oxides and halides in our tests, it missed measured formation enthalpies by 0.07 eV per atom and volumes by 1% on average. Its competing phases and elements may have used any of our builds. Put on one zero, their energies agreed within 0.13 meV per atom in nine of ten, but about one magnetic run in fifty ended in another state."}, "notes": ["The values with spin–orbit coupling rest on a further run, with no atom moved. All the others leave it out.", "The hull is built from a list of measured and predicted phases of these elements, in the same method. Most of those were relaxed by a learned potential and then loosely by DFT, which in a few left the potential's cell as it was.", "A label such as Li1 counts that element's sites, in the structure's order.", "The formation energy is relative to bcc Li, rhombohedral Sb and O₂ molecules.", "Our list of phases has no other structure of this formula, so none was compared.", "The gap in r²SCAN is typically 20 to 30% too narrow, by our tests."], "caution": "Some of these results are doubtful; see the notes after them.", "structure": {"cell": {"a": 9.676, "b": 4.006, "c": 5.794, "beta": 108.88}, "sites": [["Li", "2a", 0, 0, 0], ["Li", "4i", 0.2867, 0, 0.1555], ["Li", "4i", 0.3108, 0, 0.6401], ["Sb", "2c", 0, 0, 0.5], ["O", "2d", 0, 0.5, 0.5], ["O", "4i", 0.1446, 0, 0.3264], ["O", "4i", 0.1571, 0, 0.8174]], "relaxed_in": "r²SCAN", "before_relaxation": {"source": "a measured one from the Crystallography Open Database", "space_group": "C2/m", "cell": {"a": 9.724, "b": 3.984, "c": 5.792, "beta": 109.04}, "sites": [["Li", "2a", 0, 0, 0], ["Li", "4i", 0.286, 0, 0.154], ["Li", "4i", 0.307, 0, 0.647], ["Sb", "2c", 0, 0, 0.5], ["O", "2d", 0, 0.5, 0.5], ["O", "4i", 0.1426, 0, 0.3264], ["O", "4i", 0.1576, 0, 0.814]]}}, "values": {"formation_energy_eV_per_atom": -2.038, "energy_above_hull_meV_per_atom": 0, "cohesive_energy_eV_per_atom": 4.28, "band_gap_eV": 3.91, "gap_is_direct": false, "least_direct_gap_eV": 4.2, "density_g_per_cm3": 3.69, "volume_Å3_per_atom": 9.66, "magnetic_order": "none", "formation_energy_with_spin_orbit_eV_per_atom": -2.034, "band_gap_with_spin_orbit_eV": 3.91, "least_direct_gap_with_spin_orbit_eV": 4.21, "dimensions_of_bonding": 3, "is_polar": false, "nearest_neighbours_Å": {"Li–O": 1.94, "Sb–O": 1.97}, "neighbours": {"Li1": "4 O (2 at 1.96 and 2 at 2.11 Å) [LiO₄ square, angles 85 to 95°]", "Li2": "5 O (4 at 1.94 to 2.07 and 1 at 2.36 Å) [LiO₅ square pyramid]", "Li3": "5 O at 2.00 to 2.23 Å [LiO₅ square pyramid]", "Sb": "6 O (4 at 1.97 and 2 at 2.00 Å) [SbO₆ octahedron]", "O1": "2 Sb at 2.00 Å (180° apart) and 4 Li (2 at 2.23 and 2 at 2.36 Å)", "O2": "5 Li at 1.94 to 2.05 Å and 1 Sb at 1.97 Å", "O3": "5 Li at 1.95 to 2.11 Å and 1 Sb at 1.97 Å"}, "shortest_distances_of_other_pairs_Å": {"Li–Li": 2.61, "Li–Sb": 2.85}, "lowest_mixture_of_other_formulas": [{"formula": "Li7SbO6", "space_group": "P1", "share_of_atoms": 0.636, "formation_energy_eV_per_atom": -2.02, "structure_is_from": "the Materials Project"}, {"formula": "Li3SbO4", "space_group": "P2/c", "share_of_atoms": 0.364, "formation_energy_eV_per_atom": -2.022, "structure_is_from": "the Materials Project"}], "energy_above_that_mixture_meV_per_atom": -17}, "measured": ["Measured at an unlisted temperature: a = 9.724 Å, b = 3.984 Å, c = 5.792 Å and β = 109.04° (Greaves and Katib, Materials Research Bulletin 24, 973, 1989; COD 1530019). The relaxed volume is 0.2% larger. In the measured cell, the relaxed fractional coordinates put every atom within 0.07 Å of its measured place.", "Measured: volume 9.64 Å³/atom (diffraction)."], "notes_on_the_results": {"notes": ["A learned potential took the relaxation's first steps, and DFT finished it. Its relaxation looked for no distortion of lower symmetry, except any that an order of spins or orbitals brings. A separate calculation of its harmonic phonons, in the same method, gave an imaginary mode. That may mean that the crystal would distort at 0 K. These values are for the structure as given.", "Through its 4 O, Li1 shares edges with 2 Li and 2 Sb, and corners with 12 Li (Li–O–Li 99 to 180°). Through its 5 O, Li2 shares edges with 6 Li and 2 Sb, and corners with 7 Li (Li–O–Li 100 to 180°) and 2 Sb. Through its 5 O, Li3 shares edges with 5 Li and 3 Sb, and corners with 9 Li (Li–O–Li 99 to 180°). Through its 6 O, Sb shares edges with 12 Li, and corners with 4 Li and 2 Sb (Sb–O–Sb 180°).", "The relaxed crystal is itself among the listed phases, one from the Materials Project, and the Materials Project or the COD lists a sample in its space group.", "No moments survive from a start with parallel spins.", "The band gap is indirect, from the zone-boundary point k = (1, 0, 0) to Γ. The least direct gap lies at Γ. Here k is in the reciprocal axes of the conventional cell."]}, "run_times": {"relaxation_and_ground_state": ["r²SCAN single point, 3 runs (11 atoms): from 3 s (50 k-points) to 8 s (392 k-points) on 4 vCPUs (AMD EPYC), summing to 18 s.", "r²SCAN relaxation (11 atoms, 100 k-points, 5 steps): 6 s on 4 vCPUs (AMD EPYC).", "r²SCAN single point with band energies, 2 runs (11 atoms, 100 k-points): 7 s (bands at 154 k-points) and 7 s (bands at 18 k-points) on 4 vCPUs (AMD EPYC).", "r²SCAN+SOC single point with band energies (11 atoms, 50 k-points, bands at 11 k-points): 5 s on 4 vCPUs (AMD EPYC).", "Together these used 2.9 vCPU-minutes."]}}